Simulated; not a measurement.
{"material": "amorphous Si₅₀Sr₄₁Ti₉ oxide", "family": "silicate, aluminate and oxynitride glasses", "design": {"Al": 0, "Mg": 0, "Sr": 41, "La": 0, "Y": 0, "Sc": 0, "Ta": 0, "Ti": 9, "nitrogen": 0}, "nominal_atomic_percent": {"Si": 19.3, "Sr": 15.83, "Ti": 3.48, "O": 61.39}, "method": "A learned potential (a NEP fitted to r²SCAN) cooled 16 melts of about 400 atoms from 3664 K at 7 K/ps in LAMMPS. Anions were kept from pairing in the melts, and any percentage of N in the name is of the anions. The densities and neighbours are the potential's, at 300 K, over the 16 that stayed amorphous. The mean coordination counts the anions around a cation, which lie within 2.1 Å of Si, 3.3 Å of Sr and 2.55 Å of Ti. The neighbours are counted in the same way. The rest are means over small cells, which the potential quenched faster. r²SCAN in the DFT code relaxed the atoms without spin, in a cell whose volume the potential had set, and HSE06 was run on the result. A gap lies between a cell's highest filled and lowest empty levels at Γ, so tail and defect states count. The formation energy is from the elements' crystals and O₂ and N₂ molecules, with no correction. The quench is many orders of magnitude faster than any real melt's, and the glass has no hydrogen or pores, so a deposited film may be denser or lighter. This composition may crystallise or unmix when it is really melted.", "check_against_measurements": {"summary": "This method's density was compared with 56 measurements on bulk silicate, aluminate and oxynitride glasses, of which 23 were new after the potential's last refit. It was 4% low on average and 11% low at worst, in the only glass with Ta, and a change between two glasses was off by 3.7% (root mean square). Only one glass had Ti, and every one with nitrogen also had Mg, Sr, Sc, Y or La. The number density is the same quantity over the known mean mass, so it has the same errors. No deposited film was compared, and nor was any gap, formation energy or coordination number.", "properties": {"density": {"bar": "met", "least_change_taken_as_resolved": "8%"}, "number density": {"bar": "met", "least_change_taken_as_resolved": "8%"}}}, "density_g_per_cm3": {"mean": 3.427, "standard_error": 0.006}, "atoms_per_nm3": {"mean": 67.048, "standard_error": 0.123}, "mean_coordination": {"mean": 5.344, "standard_error": 0.012}, "formation_energy_ev_per_atom": {"mean": -3.141, "standard_error": 0.006}, "r2scan_gap_ev": {"mean": 3.254, "standard_error": 0.222}, "hse06_gap_ev": {"mean": 4.62, "standard_error": 0.228}, "each_glass_density_g_per_cm3": [3.415, 3.415, 3.417, 3.437, 3.437, 3.369, 3.436, 3.476, 3.437, 3.399, 3.447, 3.408, 3.436, 3.448, 3.442, 3.407], "neighbours": {"Si": {"O": {"number": 4.002, "distance_angstrom": 1.638}}, "Sr": {"O": {"number": 7.047, "distance_angstrom": 2.675}}, "Ti": {"O": {"number": 5.032, "distance_angstrom": 1.944}}}, "small_cells": {"asked": 6, "relaxed": 6, "with_hse06": 6, "whose_relaxation_ended_early": 0, "with_crystalline_order": 0}, "run_times": ["a learned potential's quench at 7 K/ps in LAMMPS, 4 melts to a run, 4 runs (399 atoms): 3,502 to 3,577 s each on 4 vCPUs (AMD EPYC).", "a learned potential's quench of 6 small cells in LAMMPS (80 atoms): 230 s on 4 vCPUs (AMD EPYC).", "r²SCAN relaxation, 6 runs (78 to 80 atoms): 44 to 105 s each on 16 vCPUs (AMD EPYC, Intel Xeon).", "r²SCAN single point, 6 runs (78 to 80 atoms): 7 to 32 s each on 16 vCPUs (AMD EPYC, Intel Xeon).", "HSE06 single point, 6 runs (78 to 80 atoms): 30 to 125 s each on 16 vCPUs (AMD EPYC, Intel Xeon)."]}